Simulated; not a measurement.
{"formula": "Fe2VGa", "space_group": "Fm-3m", "property": "surface energy and work function", "of": {"face": "(1 1 0)", "termination": "Fe2VGa, with Fe2VGa at 2.06 Å beneath it as cut"}, "method": {"name": "r²SCAN on a slab", "program": "dft", "known_error": "In our r²SCAN tests on four faces of Fe and Ni, work functions were 0.25 to 1.0 eV too low, and Fe's mean surface energy matched measurement; other magnets' are untested."}, "notes": ["The slab was started in the crystal's magnetic order, and no other was tried at the face.", "The surface stress is rough: in our test on one face of a metal, it went from 0.8 to 1.9 N/m with the mesh and the thickness.", "The moments are sizes, for each element's outermost atoms, however deep those lie. Each is within a sphere whose radius is about 0.4 of its atom's shortest bond, so a change in that bond at the face changes the value by that alone.", "The cut breaks 16.9 Fe–Fe (2.91 Å), 16.9 Fe–Ga (2.51 Å), 16.9 Fe–V (2.51 Å) and 16.9 V–Ga (2.91 Å) bonds per nm², for the two new faces together.", "The slab is bare and stoichiometric. A learned potential (PET-OMat) chose its cut and starting positions, from which r²SCAN relaxed it. A reconstruction may have been missed, and no other thickness was tried.", "The remaining notes are on the crystal's structure and ground state.", "r²SCAN puts the magnetic metals Cr, Fe and Co too low in energy beside many of their compounds, so one that has been made can seem unstable, most of all where that element is among its competing phases.", "r²SCAN can give a metal moments that are too large, or that the real one lacks, and can choose the wrong order."], "caution": "The crystal's structure or ground state is in some doubt; see the notes after the results.", "values": {"surface_energy_J_per_m2": 2.19, "work_function_eV": 4.74, "tensile_surface_stress_averaged_over_directions_N_per_m": 2.0, "outer_atoms_move_out_from_slab_middle_A": {"V": -0.19, "Ga": 0.07, "Fe": 0.04}, "moment_within_spheres_of_topmost_atoms_μB": {"Fe": 2.69}, "their_moment_within_spheres_in_the_crystal_μB": {"Fe": 2.19}}, "structure": {"cell": {"a": 5.794}, "sites": [["Fe", "8c", 0.25, 0.25, 0.25], ["V", "4a", 0, 0, 0], ["Ga", "4b", 0.5, 0.5, 0.5]], "relaxed_in": "r²SCAN", "starting_structure": "a calculated one from the Materials Project", "slab": {"atoms": 24, "thickness_A": 12.3, "surface_cell": {"a": 4.11, "b": 5.75, "gamma": 90.0}}}, "ground_state": {"method": "r²SCAN", "program": "dft", "energy_above_hull_meV_per_atom": 18, "magnetic_order": "antiferromagnetic"}, "notes_on_the_results": {"notes": ["The remaining notes are on the crystal's structure and ground state.", "In its magnetic order, a distortion strains the crystal by up to 0.8%, which is averaged out in the structure that is given."]}, "run_times": {"this_property": ["The learned potential PET-OMat, first guess at the structure, which DFT may not use (8 atoms): 7 s on 4 vCPUs (AMD EPYC).", "The learned potential PET-OMat, screening and relaxations of candidate slabs, 3 runs (at most 96 atoms): from 29 s (1 face) to 2.3 min (7 faces) on 16 vCPUs, summing to 3.5 min.", "r²SCAN relaxation in a fixed cell, 5 runs (spin-polarised, cell with vacuum): from 42 s (16 atoms, 81 k-points, 5 steps) to 3.3 min (32 atoms, 54 k-points, 6 steps) on 16 vCPUs (AMD EPYC), summing to 10 min.", "r²SCAN single point, 9 runs (spin-polarised): from 23 s (8 atoms, 2,240 k-points) to 3.6 min (32 atoms, 112 k-points, cell with vacuum) on 16 vCPUs, summing to 12 min.", "Together these used 6.8 vCPU-hours.", "These runs were for 5 cuts of its faces together."]}}